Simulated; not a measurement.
{"step": "Ru(chd)* → Ru* + chd*", "abbreviations": {"chd": "1,3-cyclohexadiene, C6H8"}, "face": "Ru(0001)", "about": "Part of a network of reactions for the thermal atomic layer deposition of Ru on itself. The slab was cut from the crystal at rev-vdW-DF2's lattice (a = 2.711, c = 4.276 Å), and is 6.4 Å thick, with its lowest 50% of atoms held. In rev-vdW-DF2's tests of this slab with Cl, CO and an adatom, a finer k-mesh than the energies' moved an energy of adsorption by up to 0.01 eV (0.5%), a wider cell (where the site was the same) by 0.01 eV (0.6%), and more held layers by 0.07 eV (3.3%), where the percentages are of those energies' mean size.", "method": "Plane-wave PAW DFT in our DFT code. rev-vdW-DF2 made the structures and vibrations, from starts that learned potentials proposed, and r²SCAN+rVV10, optB88-vdW and RPBE are single points on those structures. optB88-vdW is close kin to rev-vdW-DF2, so their agreement shows little, and RPBE has no dispersion, so it binds large fragments too weakly. A star marks what is adsorbed. Each fragment is alone in its cell on a clean face, where a film that grows is crowded and rough. Energies are electronic, with no zero-point energy unless they say so. The slab is Ru64, with its lowest 32 atoms held, in a cell of 1.02 nm² by 25 Å, with a dipole correction. Its k-mesh is 2×2 shifted for structures and 3×3 shifted for energies, which are extrapolated from a Gaussian smearing of 0.2 eV. Each energy had a search for lower electronic states. rev-vdW-DF2's also tested for a magnet, and the other methods have spin only where it found one. Wavenumbers are with the slab held still, so by the reduced mass the stretch of a bond to one of its atoms is too low, by up to about half where that atom is much the lighter. Reactants and products are each at their lowest found, and apart, from runs that aren't among those timed here. Atoms count as bonded within 1.22 times the sum of their covalent radii plus 0.1 Å, and hollows of different stacking aren't told apart.", "search": "The learned potential PET-MAD began 32 scans, and refined the lowest, which it also tried at 24 other places. DFT tried 2 of the lowest paths, and a lower one may exist. Moves between sites and conformers are taken to be faster than the step. One calculator jumped between all these structures, which is the likely cause of any warning on its trajectory's energy.", "known_errors": ["Against 15 barriers of small molecules on Ru, Rh, Ir and NiAl, derived from measurements (three are those of functionals that match molecular beams, one of them RPBE), the mean absolute error was 0.41 eV (46% of the mean size) in rev-vdW-DF2, 0.50 (55%) in r²SCAN+rVV10, 0.35 (39%) in optB88-vdW and 0.16 (18%) in RPBE. On average rev-vdW-DF2 put the 7 from the gas 0.56 eV (77%) too low, the 5 splittings on the surface 0.29 eV (31%) too low and the 3 recombinations 0.28 eV (22%) too high. In rev-vdW-DF2, 29 differences between them of over 0.2 eV (0.87 on average) were 58% off, and 86% had the right sign. So rev-vdW-DF2 missed our pass mark (0.2 eV and 25%, with differences under 50% off and 85% right in sign). RPBE met it. Trends between faces are barely tested. No measured case had a halogen, a precursor or a large ligand, or was on Mo or a silicide.", "In all 26 whole reactions that were checked against tabulated enthalpies (of metal halides, carbonyls and RuO₄), all four methods put the way from the gaseous precursor to the film too far uphill, by a mean 1.6 to 1.9 eV a molecule (47% to 57% of the mean size). Their spread doesn't show this error, and how it's shared among the steps is unknown.", "A random 162 steps were searched again on PET-MAD alone, about three times as hard and from another seed. In rev-vdW-DF2 its top was over 0.1 eV lower (about 14% of a typical barrier) in 24, and that much higher in 11. Only 10 of the lower ones were converged saddles that lead to the products, and those were at most 0.5 eV lower.", "As a test of the program alone, VASP made r²SCAN+rVV10 single points on the same structures for 1099 steps of smaller fragments without spin. Its barriers differed from our DFT code's by a mean 0.004 eV (0.6% of their mean size), and by at most 0.03."], "outcome": "The top is a saddle that was converged on DFT's forces, with a negative curvature along its mode. DFT relaxations from its two sides gave the structures before and after it. Those could stop at 0.05 eV/Å, so either may be a shelf and no true minimum.", "top_above_the_reactants_eV": {"rev-vdW-DF2": 0.52, "r²SCAN+rVV10": 0.47, "optB88-vdW": 0.64, "RPBE": 1.25, "range": "0.78 eV, 108% of their mean size (0.17 eV without RPBE)"}, "reaction_energy_eV": {"rev-vdW-DF2": -0.15, "r²SCAN+rVV10": -0.24, "optB88-vdW": -0.01, "RPBE": 0.55, "range": "0.79 eV, 333% of their mean size (0.23 eV without RPBE)", "signs": "differ, but only by RPBE's"}, "rates": {"about": "By transition-state theory, at kT/h over the highest in free energy of the top and the two sides, with no tunnelling, diffusion or count of equivalent paths. Where two fragments meet, a constant is per site, and is to be multiplied by both coverages. The adsorbate's atoms vibrate harmonically on a rigid slab, with imaginary modes and those under 50 cm⁻¹ raised to that, which understates the entropy of what is loosely bound.", "°C": [200, 300, 400], "forward": {"rev-vdW-DF2_zero_point_change_to_the_top_eV": -0.14, "rev-vdW-DF2_prefactor_over_the_top_at_300_°C_per_s": "7.0e+11", "log10_rate_constant_per_s": {"rev-vdW-DF2": [7.8, 8.5, 9.0], "r²SCAN+rVV10": [8.2, 8.9, 9.4], "optB88-vdW": [6.5, 7.5, 8.1], "RPBE": [-0.1, 2.0, 3.5], "range": [8.3, 6.9, 5.9], "range_without_RPBE": [1.7, 1.4, 1.3]}}, "backward": {"rev-vdW-DF2_zero_point_change_to_the_top_eV": -0.06, "rev-vdW-DF2_prefactor_over_the_top_at_300_°C_per_s": "6.3e+12", "log10_rate_constant_per_s": {"rev-vdW-DF2": [6.2, 7.4, 8.3], "r²SCAN+rVV10": [5.8, 7.0, 7.9], "optB88-vdW": [6.5, 7.6, 8.4], "RPBE": [5.9, 7.1, 8.0], "range": [0.7, 0.6, 0.5], "range_without_RPBE": [0.7, 0.6, 0.5]}}}, "in_rev-vdW-DF2": {"apart": {"Ru(chd)*": "Ru to 3 Ru", "Ru*": "Ru to 3 Ru", "chd*": "C to 1 Ru (×3); C to 2 Ru; H to 1 Ru"}, "along_the_path": {"before": {"eV_against_the_top_on_the_structures_mesh": -0.25, "parting_Ru1–C14_Å": 2.13, "bonded": "Ru to 4 Ru; C to 1 Ru (×2); C to 3 Ru; H to 1 Ru"}, "top": {"eV_against_the_top_on_the_structures_mesh": 0.0, "parting_Ru1–C14_Å": 2.42, "bonded": "Ru to 4 Ru; C to 1 Ru (×2); C to 2 Ru; H to 1 Ru"}, "after": {"eV_against_the_top_on_the_structures_mesh": -0.28, "parting_Ru1–C14_Å": 3.2, "bonded": "Ru to 3 Ru; C to 1 Ru (×4); H to 1 Ru"}}, "at_the_top": {"bonds_to_the_slab_Å": {"Ru1–Ru(s)": [2.32, 2.34, 2.61, 3.12], "C2–Ru(s)": [2.2], "C4–Ru(s)": [2.4, 2.44], "C6–Ru(s)": [2.19], "H13–Ru(s)": [2.01]}, "own_bonds_Å": {"C2–C4": 1.45, "C4–C6": 1.44, "C6–C8": 1.52, "C8–C11": 1.53, "Ru1–C14": 2.42, "C2–C14": 1.43, "C11–C14": 1.52}, "bader_charge_e": -0.36, "bader_charges_e": {"Ru1": 0.0, "C2": -0.11, "C4": -0.17, "C6": -0.11, "C8": 0.06, "C11": 0.04, "C14": -0.16}, "work_function_eV": {"clean": 5.3, "with_it": 4.09}, "d_band_centre_of_the_bonded_atoms_when_clean_eV": -1.46, "largest_move_of_a_slab_atom_Å": 0.2, "wavenumbers_cm-1": "134i 53 84 112 138 170 201 215 265 341 379 490 497 514 686 728 780 822 854 872 886 916 965 1000 1035 1062 1078 1095 1184 1228 1259 1300 1312 1355 1371 1400 1415 2471 2632 2698 2874 2950 2955 3011 3020", "structure_Å": "Ru1 0.00 0.00 1.71; C2 2.51 2.04 2.24; H3 1.83 2.86 2.49; C4 3.90 2.40 1.97; H5 4.12 3.50 2.05; C6 4.97 1.49 2.28; H7 5.92 1.96 2.56; C8 4.60 0.30 3.15; H9 5.38 -0.49 3.08; H10 4.60 0.65 4.20; C11 3.23 -0.32 2.83; H12 2.93 -1.01 3.64; H13 3.34 -1.04 1.97; C14 2.14 0.70 2.59; H15 1.28 0.67 3.32; Ru(s) 1.13 -1.07 -0.01; Ru(s) -0.39 1.59 0.04; Ru(s) 2.30 1.42 0.14; Ru(s) -1.79 -1.00 0.09; Ru(s) 5.07 1.39 0.09; Ru(s) 3.72 3.78 0.02; Ru(s) 3.71 -0.99 -0.01"}}, "run_times": ["a search for a fragment's poses with the learned potential PET-MAD (79 atoms): 239 s on 16 vCPUs (AMD EPYC).", "a search for a step's saddles with the learned potential PET-MAD (79 atoms): 1,110 s on 16 vCPUs (AMD EPYC).", "rev-vdW-DF2 search for a saddle and its ends in our DFT code, with the learned potential PET-MAD choosing the steps (79 atoms): 690 s on 16 vCPUs (AMD EPYC).", "rev-vdW-DF2 relaxation of a slab in our DFT code (64 atoms): 29 s on 16 vCPUs (AMD EPYC).", "rev-vdW-DF2 single point on a slab in our DFT code, with a search for lower electronic states, 3 runs (64 to 79 atoms): 18 to 369 s each on 16 vCPUs (AMD EPYC).", "r²SCAN+rVV10 single point on a slab in our DFT code, with a search for lower electronic states, 2 runs (64 to 79 atoms): 115 to 140 s each on 16 vCPUs (AMD EPYC).", "optB88-vdW single point on a slab in our DFT code, with a search for lower electronic states, 2 runs (64 to 79 atoms): 35 to 44 s each on 16 vCPUs (AMD EPYC).", "RPBE single point on a slab in our DFT code, with a search for lower electronic states, 2 runs (64 to 79 atoms): 31 to 50 s each on 16 vCPUs (AMD EPYC).", "rev-vdW-DF2 force constants of an adsorbate by finite differences in our DFT code, 3 runs (79 atoms): 346 to 470 s each on 16 vCPUs (AMD EPYC)."]}